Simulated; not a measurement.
{"formula": "Pb3Se2At2", "space_group": "C2/m", "property": "refractive index and optical absorption", "method": {"name": "r²SCAN+rVV10 by independent particles, moved to HSE06's gap, without excitons, local fields, phonons or spin–orbit coupling", "program": "dft", "known_error": "In our test on PbTe, whose gap spin–orbit coupling nearly closes, this method falsely made it a solar cell of 28% efficiency."}, "notes": ["If p, d or f levels of Pb and At form a band edge, spin–orbit coupling mixes them, which can shrink the spread between polarisations.", "The onsets share the error of HSE06's gap. In our tests on ten halides of Tl or Pb, HSE06 without spin–orbit coupling missed the measured gap by 0.3 eV on average, either way.", "In our tests on five halides of Tl or Pb, HSE06's gap with the coupling was 0.4 to 1.0 eV narrower than the measured one.", "Coordinates of k are in the reciprocal axes of the conventional cell.", "The remaining notes are on the crystal's structure and ground state.", "Nearly all the compounds of At from which the hull is built are copies of like elements' compounds, so a missing competing phase is likelier than usual.", "Spin–orbit coupling, left out unless a result names it, is strong in At. In our r²SCAN tests it raised four astatides' formation energies by 0.2 eV per At atom, lowered KAtF₄'s by as much, and narrowed the astatides' gaps by up to 0.9 eV.", "The ground state's two gaps alone don't show whether spin–orbit coupling has inverted the bands.", "Without spin–orbit coupling, the gap in r²SCAN+rVV10 of a compound of Pb, Bi or Po can be far wider than the real one, as it is in PbTe and Bi₂Te₃.", "With spin–orbit coupling a gap in r²SCAN+rVV10 is usually too narrow, unless the bands are inverted, so it needn't be nearer the real one than the gap without."], "caution": "Some of these results are doubtful; see the notes after them.", "structure": {"cell": {"a": 14.477, "b": 4.379, "c": 8.19, "beta": 98.39}, "sites": [["Pb", "2a", 0, 0, 0], ["Pb", "4i", 0.2452, 0, 0.781], ["Se", "4i", 0.3691, 0, 0.0926], ["At", "4i", 0.113, 0, 0.3793]], "relaxed_in": "r²SCAN+rVV10", "starting_structure": "a guess, made by putting other elements into another crystal's structure, with its cell estimated from like compounds, by learned potentials and a fit to DFT's volumes"}, "values": {"refractive_index_at_long_wavelengths": 3.21, "electronic_permittivity": 10.3, "refractive_index_at_589_nm": 4.04, "refractive_index_at_589_nm_by_polarisation": {"at 48° from c": 3.87, "at 39° from a": 4.03, "along b": 4.22}, "birefringence_at_long_wavelengths": 0.168, "birefringence_at_589_nm": 0.35, "abbe_number": null, "onset_of_direct_absorption_at_1_per_μm_eV": 1.72, "onset_above_band_gap_eV": 0.18, "onset_of_direct_absorption_at_10_per_μm_eV": 2.41, "direct_absorption_at_589_nm_per_μm": 3.2, "efficiency_of_an_ideal_solar_cell_0.5_μm_thick_by_direct_absorption_percent": 25.8}, "ground_state": {"method": "r²SCAN+rVV10", "program": "dft", "energy_above_hull_meV_per_atom": 32, "magnetic_order": "none"}, "notes_on_the_results": {"notes": ["Spin–orbit coupling takes much of HSE06's gap, so this spectrum, which lacks it, may be far from the real one.", "Every transition is moved up by 0.21 eV, which makes the least direct gap 1.55 eV, as in HSE06. That is also its band gap, to within 0.02 eV.", "The transition across r²SCAN+rVV10's least direct gap, at a point near k = (0.79, 0, 0.12), is allowed: its Kane energy 2|p|²/m is 1.05 eV, as a mean over polarisations.", "Some polarisation reaches 1 per μm at 1.59 eV, and at 2.08 eV all of them do, a spread of 0.50 eV. The first polarisation lies at 39° from c and the last at 28° from c, 67° apart.", "Up to 9 eV, the mean ε₂, smoothed by 0.1 eV, has peaks of 25 at 3.3 eV and 4.0 at 7.9 eV.", "Light of 589 nm lies above the direct gap, so the index there is the real part of a complex one, which we haven't tested and which can change fast with the wavelength. The mean index rises by 0.8453 from 656 to 486 nm, for an Abbe number of 3.6, which doesn't count, since the crystal absorbs at or near those wavelengths.", "Sunlight (AM1.5G) offers 27.7 mA/cm² above the band gap of 1.54 eV, of which a film 500 nm thick on a mirror, with no reflection at its front, absorbs 22.7. With only the radiative loss of a perfect absorber with that gap, a film's efficiency would be 25.8%.", "Spin–orbit coupling, which is left out, narrows the least direct gap by 0.73 eV, and may move the onsets by as much. The absorption at 589 nm could then be much stronger. A solar cell's efficiency could be far from this one.", "Spin–orbit coupling may invert these bands, which would make this spectrum's edge false."]}, "run_times": {"this_property": ["HSE06 single point with band energies (7 atoms, 72 k-points, bands at 7 k-points): 69 s on 16 vCPUs (Intel Xeon).", "r²SCAN+rVV10 single point with independent-particle optics, 2 runs (7 atoms, 80 k-points): 47 s (1 k-point for the optics, 13 empty bands) and 12 min (44 empty bands, k·p interpolation between the k-points) on 4 vCPUs (Intel Xeon).", "Together these used 70 vCPU-minutes."]}}